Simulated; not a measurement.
{"formula": "Rb2EuBr4", "space_group": "Pbam", "property": "relaxed structure and formation energy", "method": {"name": "r²SCAN+rVV10", "program": "dft"}, "notes": ["A learned potential took the relaxation's first steps, and DFT finished it. No distortion of lower symmetry was looked for, except any that an order of spins or orbitals brings, so the crystal may be unstable against one.", "The hull is built from a list of measured and predicted phases of these elements, in the same method. Most of those were relaxed by a learned potential and then loosely by DFT, which in a few left the potential's cell as it was.", "A label such as Br1 counts that element's sites, in the structure's order.", "The formation energy is relative to bcc Rb, distorted bcc Eu (antiferromagnetic in r²SCAN+rVV10) and solid Br₂.", "Our list of phases has no other structure of this formula, so none was compared.", "r²SCAN can make the volume of a compound of divalent Eu 5% too small.", "r²SCAN+rVV10 can choose the wrong magnetic order, or give one to a crystal that really has none."], "caution": "Some of these results are doubtful; see the notes after them.", "values": {"formation_energy_eV_per_atom": -2.135, "energy_above_hull_meV_per_atom": 17, "cohesive_energy_eV_per_atom": 3.56, "band_gap_eV": 1.01, "gap_is_direct": true, "least_direct_gap_eV": 1.01, "density_g_per_cm3": 4.02, "volume_Å3_per_atom": 37.91, "magnetic_order": "ferromagnetic", "kind_of_order_is_decided_in_this_method": false, "net_moment_μB_per_formula_unit": 7.0, "dimensions_of_bonding": 3, "is_polar": false, "nearest_neighbours_Å": {"Eu–Br": 2.97, "Rb–Br": 3.36}, "neighbours": {"Rb": "7 Br at 3.36 to 3.79 Å", "Eu": "6 Br (2 at 2.97 and 4 at 3.07 Å) [EuBr₆ octahedron, angles 81 to 99°]", "Br1": "2 Eu at 3.07 Å (99° apart) and 3 Rb (1 at 3.49, 1 at 3.54 and 1 at 3.79 Å)", "Br2": "1 Eu at 2.97 Å and 4 Rb at 3.36 Å"}, "lowest_mixture_of_other_formulas": [{"formula": "RbEu2Br5", "space_group": "P2_1/c", "share_of_atoms": 0.571, "formation_energy_eV_per_atom": -2.277, "structure_is_by_analogy": true}, {"formula": "RbBr", "space_group": "Pm-3m", "share_of_atoms": 0.429, "formation_energy_eV_per_atom": -1.985, "structure_is_from": "the Materials Project"}], "energy_above_that_mixture_meV_per_atom": 17}, "structure": {"cell": {"a": 8.467, "b": 13.425, "c": 4.669}, "sites": [["Rb", "4g", 0.0809, 0.3204, 0], ["Eu", "2b", 0, 0, 0.5], ["Br", "4g", 0.221, 0.0525, 0], ["Br", "4h", 0.1365, 0.7963, 0.5]], "relaxed_in": "r²SCAN+rVV10", "before_relaxation": {"source": "a guess, made by putting other elements into another crystal's structure, and relaxing or resizing it with learned potentials", "space_group": "Pbam", "cell": {"a": 8.488, "b": 13.987, "c": 4.704}, "sites": [["Rb", "4g", 0.0829, 0.3186, 0], ["Eu", "2b", 0, 0, 0.5], ["Br", "4g", 0.2225, 0.0499, 0], ["Br", "4h", 0.1297, 0.8016, 0.5]]}}, "notes_on_the_results": {"notes": ["Through its 6 Br, Eu shares edges with 2 Eu. That count leaves out Rb.", "The RbBr in the mixture lies 3 meV per atom below its usual form, which is in space group Fm-3m (COD 9009737).", "The relaxed crystal is itself among the listed phases, one built by analogy with a form of Rb₂SrBr₄.", "The magnetic order is undecided, since the lowest states are too close to rank with confidence.", "The gap depends on the order: in r²SCAN+rVV10 and on the same k-points, another state, with opposed spins and no net moment, has a gap that is 0.08 eV wider.", "The band gap is direct, at Γ. Both edges of the gap belong to the majority spin. r²SCAN puts europium's filled 4f states too high, so the real gap may be much wider than r²SCAN's."], "on_the_method": {"known_error": "On compounds with a large volume per atom in our tests, it missed measured formation enthalpies by 0.06 eV per atom and volumes by 1.7% on average. Its competing phases and elements may have used any of our builds. Put on one zero, their energies agreed within 0.13 meV per atom in nine of ten, but about one magnetic run in fifty ended in another state."}}, "run_times": {"relaxation_and_ground_state": ["The learned potential PET-OMat, first guess at the structure, which DFT may not use (14 atoms): 9 s on 4 vCPUs (AMD EPYC).", "r²SCAN+rVV10 single point, 4 runs (14 atoms, spin-polarised): from 31 s (24 k-points, light settings) to 59 s (30 k-points, light settings) on 4 vCPUs (Intel Xeon), summing to 2.6 min.", "r²SCAN+rVV10 single point, 7 runs (spin-polarised, light settings): from 8 s (28 atoms, 12 k-points) to 69 s (56 atoms, 10 k-points) on 16 vCPUs, summing to 2.6 min.", "r²SCAN+rVV10 relaxation, 5 runs (spin-polarised): from 23 s (14 atoms, 72 k-points, 2 steps) to 61 s (28 atoms, 48 k-points, 2 steps) on 16 vCPUs (Intel Xeon), summing to 3.5 min.", "r²SCAN+rVV10 single point with band energies, 2 runs (14 atoms, 96 k-points, spin-polarised): 13 s (bands at 19 k-points) and 56 s (bands at 86 k-points) on 16 vCPUs.", "Together these used 2.1 vCPU-hours."]}}